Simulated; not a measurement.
{"formula": "La3Co2Ge7", "space_group": "Cmmm", "property": "magnetic moments under pressure", "method": {"name": "r²SCAN, from cells of slightly less and more volume with the shape and atoms relaxed, at 0 K", "program": "dft", "known_error": "In our tests of r²SCAN on three strongly magnetic metals, the net moment's fall with pressure was within 12% of the measured one in two of them, but three times too small in YFe₂, and in 29 crystals whose d ln m/d ln V was 1 or more, another meta-GGA found no magnetic order in half, and typically differed by a factor of two in the rest."}, "notes": ["The remaining notes are on the crystal's structure and ground state.", "r²SCAN puts the magnetic metals Cr, Fe and Co too low in energy beside many of their compounds, so one that has been made can seem unstable, most of all where that element is among its competing phases."], "caution": "The crystal's structure or ground state is in some doubt; see the notes after the results.", "values": {"log_moment_slope_with_log_volume": 6.83, "hydrostatic_bulk_modulus_GPa": 89.9}, "structure": {"cell": {"a": 4.283, "b": 25.793, "c": 4.351}, "sites": [["La", "2a", 0, 0, 0], ["La", "4j", 0, 0.3158, 0.5], ["Co", "4i", 0, 0.1273, 0], ["Ge", "2c", 0.5, 0, 0.5], ["Ge", "4i", 0, 0.2195, 0], ["Ge", "4i", 0, 0.4099, 0], ["Ge", "4j", 0, 0.09, 0.5]], "relaxed_in": "r²SCAN", "starting_structure": "a guess, made by putting other elements into another crystal's structure, and relaxing or resizing it with learned potentials"}, "ground_state": {"method": "r²SCAN", "program": "dft", "energy_above_hull_meV_per_atom": 55, "magnetic_order": "ferromagnetic"}, "notes_on_the_results": {"notes": ["With 2% less and more volume (steps of 0.02 in ln V), and the shape and atoms relaxed, in the same magnetic order, the pressure changes by +1.88 and −1.72 GPa, which is a bulk modulus of 89.9 GPa. Each 1% of volume changes a by 0.32%, b by 0.31% and c by 0.36%.", "The integral of the spin density's size, which is 0.13 μB per atom, changes by −14.21% when squeezed and by +13.13% when stretched, so d ln m/d ln V is 6.83. The net moment changes by −0.155 and +0.139 μB per formula unit.", "The remaining notes are on the crystal's structure and ground state.", "DFT often gives a metal weak moments that the real one lacks, so this one's may not be real."]}, "run_times": {"this_property": ["r²SCAN relaxation in a fixed cell, 6 runs (12 atoms, 480 k-points, spin-polarised): from 67 s (2 steps) to 2.0 min (3 steps) on 16 vCPUs (Intel Xeon), summing to 8.9 min."]}}